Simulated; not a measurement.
{"formula": "Yb2CdPb", "space_group": "Fm-3m", "property": "Bader charges", "method": {"name": "r²SCAN, with Bader's analysis of the density", "program": "our DFT code", "known_error": "In our tests on over 100 crystals, our DFT code's and VASP's mean charges of an element differed by 0.01 e in the median, and by about 0.3 e at most, in perchlorates, where our DFT code's match a calculation with all the electrons."}, "notes": ["A Bader charge is not an oxidation state: in a salt it's usually smaller, and in an alloy it also counts how the atoms share the space.", "Our own script averages the atoms' charges, and gives any maximum of the density on a bond between two like atoms of a non-metal or metalloid to those atoms.", "Electrons between the atoms, as in an electride, count as an atom's unless the density has a maximum there.", "The values leave out spin–orbit coupling.", "The remaining notes are on the crystal's structure and ground state.", "r²SCAN binds trivalent Yb too weakly, by about 0.6 eV for each Yb atom beyond its usual error, and divalent YbCl₂ by 0.4, in our tests against measurement. It also puts Yb's filled 4f levels too high, which narrows the gap of a compound of divalent Yb or closes it."], "caution": "The crystal's structure or ground state is in some doubt; see the notes after the results.", "structure": {"cell": {"a": 7.588}, "sites": [["Yb", "8c", 0.25, 0.25, 0.25], ["Cd", "4a", 0, 0, 0], ["Pb", "4b", 0.5, 0.5, 0.5]], "relaxed_in": "r²SCAN", "starting_structure": "a calculated one from the Alexandria database"}, "values": {"mean_charges_e": {"Yb": 1.24, "Cd": -0.94, "Pb": -1.55}, "mean_basin_volumes_Å3": {"Yb": 19.1, "Cd": 31.7, "Pb": 39.4}}, "ground_state": {"method": "r²SCAN", "program": "our DFT code", "energy_above_hull_meV_per_atom": 0, "magnetic_order": "none"}, "notes_on_the_results": {"notes": ["The remaining notes are on the crystal's structure and ground state.", "Spin–orbit coupling takes the ground state's density of states at the Fermi level from 0.47 to 0.77 per eV per atom. So large a change may come from a sharp peak, and is then unreliable."]}, "run_times": {"this_property": ["Our DFT code, r²SCAN single point with Bader charges (4 atoms, 2,000 k-points): 20 s on 4 vCPUs (Intel Xeon)."]}}